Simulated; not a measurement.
{"formula": "C", "space_group": "R-3m", "property": "electric field gradients and quadrupole couplings", "method": {"name": "r²SCAN+rVV10", "program": "dft", "known_error": "In our tests on 74 crystals, 83 quadrupole couplings of various elements lay typically 10% from the measured ones, and within 25% four times in five, though small ones can be far off."}, "notes": ["The gradients are for atoms at rest. Vzz is the tensor's principal value of largest size."], "caution": "The crystal's structure or ground state is in some doubt; see the notes after the results.", "structure": {"cell": {"a": 2.455, "c": 10.049}, "sites": [["C", "6c", 0, 0, 0.1667]], "relaxed_in": "r²SCAN+rVV10", "starting_structure": "a measured one from the Crystallography Open Database"}, "values": {"sites": {"C": {"Vzz_1e21_V_per_m2": 2.5, "asymmetry": 0.0, "Vzz_axis": "along c"}}}, "ground_state": {"method": "r²SCAN+rVV10", "program": "dft", "energy_above_hull_meV_per_atom": 0, "magnetic_order": "none"}, "notes_on_the_results": {"notes": ["By Löwdin's projections, C's p orbital along the axis of Vzz holds 0.99 electrons, and the two across it 1.03 each on average. These counts move charge from anions to cations, so they compare only between sites with like neighbours, and to about 0.03 electron. So small an imbalance says little about the gradient.", "The remaining notes are on the crystal's structure and ground state.", "The ground state's bands, in r²SCAN+rVV10, touch or overlap only slightly, and that functional can close a real gap."]}, "run_times": {"this_property": ["r²SCAN+rVV10 single point with electric field gradients (2 atoms, 2,560 k-points): 4 s on 4 vCPUs (Intel Xeon).", "r²SCAN+rVV10 single point (2 atoms, 2,560 k-points): 4 s on 4 vCPUs (Intel Xeon).", "Together these used 32 vCPU-seconds."]}}